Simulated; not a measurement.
{"formula": "Sr4GeP4", "space_group": "P-43n", "property": "effective masses", "method": {"name": "r²SCAN+rVV10 without spin–orbit coupling or phonons, as the bare bands' conductivity masses, averaged over each edge's carriers at 300 K", "program": "The DFT code and BoltzTraP2 26.3.1", "known_error": "In our tests against HSE06 with spin–orbit coupling, r²SCAN's mean masses were 8% off for the electrons of 12 semiconductors and 13% off for the holes of nine, which were mostly too light."}, "notes": ["The distance to the next band is the least at one k-point, among the states within 0.1 eV of the edge.", "Spin–orbit coupling splits a degenerate valence top, and in our tests on nine cubic crystals made the holes' density-of-states mass 1.8 times lighter.", "The remaining notes are on the crystal's structure and ground state.", "The gap in r²SCAN+rVV10 is typically 20 to 30% too narrow, by our tests."], "values": {"electron_mass_mₑ": 1.2, "electron_density_of_states_mass_mₑ": 2.1, "effective_density_of_conduction_states_at_300_K_per_cm3": 7.4e+19, "conduction_bottom_at": "Γ", "distance_to_the_next_conduction_band_eV": 0.0, "hole_mass_mₑ": 1.2, "hole_density_of_states_mass_mₑ": 2.4, "effective_density_of_valence_states_at_300_K_per_cm3": 9.3e+19, "valence_top_at": "Γ", "distance_to_the_next_valence_band_eV": 0.0}, "structure": {"cell": {"a": 12.484}, "sites": [["Sr", "8e", 0.145, 0.145, 0.145], ["Sr", "24i", 0.096, 0.3553, 0.8674], ["Ge", "2a", 0, 0, 0], ["Ge", "6c", 0.25, 0.5, 0], ["P", "8e", 0.3915, 0.3915, 0.3915], ["P", "24i", 0.1067, 0.3524, 0.6173]], "relaxed_in": "r²SCAN+rVV10", "starting_structure": "a calculated one from the Materials Project"}, "ground_state": {"method": "r²SCAN+rVV10", "program": "dft", "energy_above_hull_meV_per_atom": 0, "magnetic_order": "none"}, "notes_on_the_results": {"notes": ["Two bands meet at the conduction bottom.", "Three bands meet at the valence top."]}, "run_times": {"this_property": ["r²SCAN+rVV10 single point with band energies, 6 runs (72 atoms, 2×2×2 k-mesh): from 36 s (bands at 6 k-points) to 20 min (bands at 320 k-points) on 16 vCPUs (AMD EPYC), summing to 49 min.", "BoltzTraP2, band interpolation and Boltzmann transport (72 atoms, 22 bands, 115 irreducible k-points): 3 s on 4 vCPUs (Intel Xeon).", "Together these used 13 vCPU-hours."]}}